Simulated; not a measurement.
{"property": "XPS core-level shifts at a defect", "host": "orthorhombic Si₂N₂O", "formula": "Si2N2O", "space_group": "Cmc2_1", "defect": "a vacancy of O next to a vacancy of O", "symbol": "v_O–v_O(+2)", "charge": 2, "series": ["Core-level shifts of the host's atoms around native defects in orthorhombic Si₂N₂O"], "method": "Every value is calculated by DFT, and not measured, in the plane-wave PAW program VASP 6.6.1. The cell has 160 sites, on a lattice from r²SCAN in our DFT code, with one mean-value k-point, a cutoff of 410 eV and the PAW files N, O and Si_GW. The start is the lowest state of this charge in an earlier search of many sites, shapes and spins, in r²SCAN and HSE06. Its relaxation is in the meta-GGA r²SCAN, as a closed shell. That state's bonds, charges and core levels are used to choose at most three atoms, within 5.5 Å of the defect. On that structure, r²SCAN, the screened hybrid HSE06 and the GGA PBEsol give each one's binding energy as the difference of two total energies (ΔSCF), without and with a whole core hole. Its electron leaves the cell, the valence electrons relax, and the atoms and the other core electrons are held. The hole has no spin, and there is no spin–orbit coupling. Such an energy holds a constant of the PAW file, so only its shift is given, from a reference in the same supercell. Our own code aligns each cell with the perfect one by its far atoms' core levels, and takes out the potential of a charged defect's images, as Kumagai and Oba's point charges (Phys. Rev. B 89, 195205) in the crystal's calculated static permittivity. Bader charges are from critic2, with the smooth valence density summed in the whole density's basins, so they can differ from all-electron ones. The warm-ups start from neutral atoms' density, which in a charged cell draws a harmless warning from VASP's mixer (BRMIX).", "definitions": "A positive shift is to a higher binding energy. It's that between two peaks of one sample, with one Fermi level, in the limit of few defects. A defect that moves the Fermi level also moves all the peaks together, which isn't counted. A charged defect's own potential is counted, with no screening by free carriers or by a nearby defect of the other sign. The initial-state part is from the Kohn–Sham core level in the ground state, and the screening part is the rest, which is negative where the electrons screen the hole better than at the reference. The final state is the one that an SCF with a closed shell reached, and there are no satellites, widths or intensities. Few atoms lie beside a dilute defect, so a shift doesn't show that its peak could be seen. A small v is a vacancy.", "lab_check": "This method missed its lab check, whose mark was a mean miss of 25%. On 36 shifts of a host's atom with one or two known bonds changed, r²SCAN's mean miss was 0.63 eV, or 56% of the measured shifts' mean size (59% in HSE06 and 52% in PBEsol). Of the 34 that were measured at 0.3 eV or more, it gave 33 the right sign and 1 almost no shift, but it gave the smaller shift of Si–H in silicon the wrong sign. All are lines of O, C, Si, Ge or As, so no metal's line was checked, and none was measured at a lone defect in a bulk crystal. They are of the same bond at a surface, at an interface or in a film, where its strain, screening and charge differ. Our shift was too large in 13 of the 14 where our defect was charged (mostly O–H), and too small in 15 of the 22 where it was neutral. On 6 shifts between two forms of a guest, mostly in heavily doped or implanted samples, r²SCAN's mean miss was 2.55 eV (89%), with every sign right. Most of that miss is from two shifts in SiO₂ between forms of opposite charge, which it made about 2.5 times too large.", "known_error": "In our tests in r²SCAN, a cell about twice as large moved 35 shifts at 16 charged defects by a mean 0.02 eV (1.5% of their mean size) and at most 0.08, and 12 shifts at 6 neutral ones by a mean 0.04 eV (6%) and at most 0.15, at a deep defect in silicon. A cutoff of 600 eV with harder PAW files for the light elements moved 20 shifts by a mean 0.01 eV (0.7%). Like atoms' core levels in the perfect cells differ by up to 0.04 eV, and mostly by under 0.01, so a shift of under 0.1 eV means little. Searching 61 defects again, with three times the random moves, found a lower state at 7 of their 183 stable charges (4%).", "notes": ["Any electrons in the empty site are counted in its neighbours' Bader charges, and can be shared out unevenly among like atoms, so only their sum is reliable.", "In our tests on a few gas molecules, the frozen core of this PAW file for Si made Si 2p shifts about 10% larger than all-electron ΔSCF's in PySCF with bonds to F or Cl, and about 20% with bonds to O."], "lines": [{"line": "Si 2p", "atom": "Si1", "which": "the Si whose bonds the defect changes most, or one of several such, which is on or near a site of its own, 1.4 Å from the nearest part of the defect", "neighbours_in_r²SCAN": "3 N at 1.75 to 1.77 Å", "Bader_charge_in_r²SCAN_e": 2.3, "against": "the line of Si in the perfect crystal", "shift_eV": {"r²SCAN": 0.52, "HSE06": 0.58, "PBEsol": 0.6}, "agreement_between_methods": "The three methods agree on the sign. They span 0.08 eV, or 14% of their mean size.", "parts_in_r²SCAN_eV": {"initial_state": 1.08, "screening": -0.56}, "alignment_and_images_included_in_r²SCAN_eV": 0.96, "reference_sites_in_r²SCAN": [{"neighbours": "1 O at 1.63 Å and 3 N at 1.72 to 1.73 Å", "Bader_charge_e": 3.13}]}, {"line": "N 1s", "atom": "N12", "which": "of the N at and around the defect, the one with the largest initial-state shift, which is on or near a site of its own, 2.7 Å from the nearest part of the defect", "neighbours_in_r²SCAN": "3 Si at 1.65 to 1.77 Å", "Bader_charge_in_r²SCAN_e": -2.28, "against": "the line of N in the perfect crystal", "shift_eV": {"r²SCAN": 2.02, "HSE06": 2.04, "PBEsol": 1.95}, "agreement_between_methods": "The three methods agree on the sign. They span 0.09 eV, or 4% of their mean size.", "parts_in_r²SCAN_eV": {"initial_state": 2.17, "screening": -0.15}, "alignment_and_images_included_in_r²SCAN_eV": 0.95, "reference_sites_in_r²SCAN": [{"neighbours": "3 Si at 1.72 to 1.73 Å", "Bader_charge_e": -2.31}]}, {"line": "Si 2p", "atom": "Si4", "which": "of the Si at and around the defect, the one with the largest initial-state shift, which is on or near a site of its own, 2.2 Å from the nearest part of the defect", "neighbours_in_r²SCAN": "3 N at 1.65 Å", "Bader_charge_in_r²SCAN_e": 2.95, "against": "the line of Si in the perfect crystal", "shift_eV": {"r²SCAN": 1.62, "HSE06": 1.77, "PBEsol": 1.6}, "agreement_between_methods": "The three methods agree on the sign. They span 0.17 eV, or 10% of their mean size.", "parts_in_r²SCAN_eV": {"initial_state": 1.85, "screening": -0.23}, "alignment_and_images_included_in_r²SCAN_eV": 0.94, "reference_sites_in_r²SCAN": [{"neighbours": "1 O at 1.63 Å and 3 N at 1.72 to 1.73 Å", "Bader_charge_e": 3.13}]}], "structure_in_r²SCAN": {"shape": "A 2-fold site of O is empty. A 2-fold site of O is empty. The two empty sites are 4.00 Å apart. Of the host's other atoms, these have drawn together: Si–Si from 3.14 to 2.60 Å.", "largest_force_eV_per_Å": 0.02, "triplet_above_the_closed_shell_at_this_structure_and_k_point_eV": 3.66, "nearest_and_most_shifted_atoms": {"columns": "atom, x, y and z (Å from the defect's middle), Bader charge (e), and initial-state shift (eV; N 1s and Si 2p) from its own site in the perfect crystal, or for one of the defect's own atoms from its reference", "rows": ["Si1 1.300 1.953 0.961 +2.30 +1.08", "Si2 -1.301 1.951 0.963 +2.31 +1.08", "Si3 -2.113 -2.023 -1.505 +2.95 +1.84", "Si4 2.131 -2.025 -1.503 +2.95 +1.85", "N5 2.277 0.699 1.729 -2.29 +1.20", "N6 -2.276 0.696 1.734 -2.29 +1.20", "N7 -1.846 3.436 1.717 -2.29 +0.94", "N8 1.844 3.442 1.713 -2.29 +0.95", "N9 -2.457 -0.642 -0.682 -2.28 +2.15", "N10 -1.831 2.059 -0.709 -2.29 +1.15", "N11 1.832 2.065 -0.708 -2.29 +1.15", "N12 2.475 -0.641 -0.683 -2.28 +2.17", "N13 -1.998 -3.461 -0.702 -2.29 +1.98", "N14 2.009 -3.464 -0.702 -2.29 +1.98", "N15 -2.006 -2.069 -3.151 -2.27 +1.95", "N16 2.017 -2.072 -3.148 -2.27 +1.95"]}, "primitive_cell_Å": ["0.0000 0.0000 4.8559", "4.4423 2.7505 0.0000", "-4.4423 2.7505 0.0000"], "supercell_matrix": [[-2, 2, 1], [-2, -2, -1], [0, -2, 1]], "nearest_image_Å": 13.5}, "run_times": ["r²SCAN relaxation in VASP, with core levels and a triplet's single point (158 atoms): 1,768 s on 16 vCPUs (AMD EPYC).", "r²SCAN relaxation of the perfect cell in VASP, with core levels (160 atoms): 292 s on 16 vCPUs (AMD EPYC).", "r²SCAN single point in VASP, and its Bader charges in critic2, 2 runs (158 to 160 atoms): 391 to 393 s each on 16 vCPUs (AMD EPYC).", "r²SCAN single points without a core hole and with each, in VASP, from a semilocal warm-up, 3 runs (158 to 160 atoms): 541 to 949 s each on 16 vCPUs (AMD EPYC).", "HSE06 single point without a core hole, in VASP, from a semilocal warm-up, 2 runs (158 to 160 atoms): 838 to 864 s each on 16 vCPUs (AMD EPYC).", "HSE06 single point with a core hole, in VASP, from a semilocal warm-up, 5 runs (158 to 160 atoms): 723 to 1,046 s each on 16 vCPUs (AMD EPYC).", "PBEsol single points without a core hole and with each, in VASP, from a semilocal warm-up, 3 runs (158 to 160 atoms): 149 to 504 s each on 16 vCPUs (AMD EPYC).", "PBEsol single point without a core hole, in VASP, from a semilocal warm-up (160 atoms): 70 s on 16 vCPUs (AMD EPYC)."]}